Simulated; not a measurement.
{"formula": "KBiCu2F8", "space_group": "I422", "property": "band gap", "method": {"name": "HSE06, without phonons or spin–orbit coupling, but for the values that name the coupling", "program": "dft", "known_error": "In our tests on 44 magnetic insulators of 3d metals, HSE06 missed the measured gap, mostly an edge of absorption, by 0.7 eV on average, and was usually too wide."}, "notes": ["Whether the gap is direct is judged in the zone of the magnetic cell, which is twice as large as the crystal's primitive cell and folds its bands.", "Excitations within a partly filled d shell can absorb light far below this gap.", "That is with the moments along c, and is only an estimate, since a magnet's band edges may be other states in the two methods.", "The remaining notes are on the crystal's structure and ground state.", "r²SCAN can choose the wrong magnetic order, or give one to a crystal that really has none."], "values": {"band_gap_eV": 4.8, "gap_type": "indirect", "least_direct_gap_eV": 4.98, "band_gap_with_spin_orbit_eV": 4.7, "sizes_of_the_largest_moments_within_atomic_spheres_μB": {"Cu": 0.81}}, "structure": {"cell": {"a": 5.702, "c": 10.46}, "sites": [["K", "2a", 0, 0, 0], ["Bi", "2b", 0, 0, 0.5], ["Cu", "4d", 0, 0.5, 0.25], ["F", "16k", 0.1483, 0.3112, 0.6255]], "relaxed_in": "r²SCAN", "starting_structure": "a calculated one, made by putting other elements into a structure from the Materials Project or the Crystallography Open Database and relaxing it with the learned potential PET-OMat"}, "ground_state": {"method": "r²SCAN", "program": "dft", "energy_above_hull_meV_per_atom": 15, "band_gap_eV": 2.25, "band_gap_with_spin_orbit_eV": 2.15, "magnetic_order": "antiferromagnetic"}, "notes_on_the_results": {"notes": ["The gap with spin–orbit coupling is HSE06's, less the 0.10 eV that the coupling takes from the gap in r²SCAN on this structure."]}, "run_times": {"this_property": ["HSE06 single point with band energies, 2 runs (24 atoms, 18 k-points, spin-polarised): 89 s (bands at 4 k-points) and 97 s (bands at 1 k-point) on 16 vCPUs (Intel Xeon)."]}}